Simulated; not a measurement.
{"formula": "Rb2SiSeS2", "space_group": "C2/m", "property": "electric field gradients and quadrupole couplings", "method": {"name": "r²SCAN+rVV10", "program": "dft", "known_error": "In our tests on 74 crystals, 83 quadrupole couplings of various elements lay typically 10% from the measured ones, and within 25% four times in five, though small ones can be far off."}, "notes": ["The gradients are for atoms at rest. Vzz is the tensor's principal value of largest size. A coupling is the size of eQVzz/h, for the isotope's tabulated quadrupole moment Q (Stone, IAEA, INDC(NDS)-0833, 2021). A site's number counts its element's sites in the structure's order.", "The remaining notes are on the crystal's structure and ground state.", "The gap in r²SCAN+rVV10 is typically 20 to 30% too narrow, by our tests."], "values": {"sites": {"Rb1": {"Vzz_1e21_V_per_m2": 4.24, "asymmetry": 0.15, "Vzz_axis": "at 50° to its shortest bond (to S)", "isotope": "87Rb", "quadrupole_coupling_size_MHz": 13.7, "highest_NQR_line_MHz": 6.87}, "Rb2": {"Vzz_1e21_V_per_m2": 2.55, "asymmetry": 0.21, "Vzz_axis": "at 62° to its shortest bond (to S)", "isotope": "87Rb", "quadrupole_coupling_size_MHz": 8.22, "highest_NQR_line_MHz": 4.14}, "Si": {"Vzz_1e21_V_per_m2": -3.39, "asymmetry": 0.74}, "Se": {"Vzz_1e21_V_per_m2": 30.2, "asymmetry": 0.1}, "S1": {"Vzz_1e21_V_per_m2": -12.0, "asymmetry": 0.54, "isotope": "33S", "quadrupole_coupling_size_MHz": 20.2, "highest_NQR_line_MHz": 10.6}, "S2": {"Vzz_1e21_V_per_m2": 11.6, "asymmetry": 0.21, "isotope": "33S", "quadrupole_coupling_size_MHz": 19.5, "highest_NQR_line_MHz": 9.84}}}, "structure": {"cell": {"a": 13.313, "b": 6.891, "c": 9.651, "beta": 125.24}, "sites": [["Rb", "4i", 0.0768, 0, 0.3616], ["Rb", "4i", 0.2919, 0, 0.1752], ["Si", "4i", 0.3852, 0, 0.8235], ["Se", "4i", 0.3925, 0, 0.5996], ["S", "4g", 0, 0.2645, 0], ["S", "4i", 0.2126, 0, 0.7775]], "relaxed_in": "r²SCAN+rVV10", "starting_structure": "a calculated one from the Open Quantum Materials Database"}, "ground_state": {"method": "r²SCAN+rVV10", "program": "dft", "energy_above_hull_meV_per_atom": 0, "magnetic_order": "none"}, "notes_on_the_results": {"notes": ["The remaining notes are on the crystal's structure and ground state.", "The crystal's relaxation began in space group P-1 with 12 atoms in the primitive cell, and ended within 0.03 Å of the higher symmetry of space group C2/m."]}, "run_times": {"this_property": ["r²SCAN+rVV10 single point with electric field gradients (12 atoms, 120 k-points): 13 s on 16 vCPUs (Intel Xeon)."]}}